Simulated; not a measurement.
{"formula": "C12H10N2O", "space_group": "Pc", "property": "electric field gradients and quadrupole couplings", "method": {"name": "r²SCAN+rVV10", "program": "dft", "known_error": "In our tests on 74 crystals, 83 quadrupole couplings of various elements lay typically 10% from the measured ones, and within 25% four times in five, though small ones can be far off."}, "notes": ["The gradients are for atoms at rest. Vzz is the tensor's principal value of largest size. A coupling is the size of eQVzz/h, for the isotope's tabulated quadrupole moment Q (Stone, IAEA, INDC(NDS)-0833, 2021). A site's number counts its element's sites in the structure's order.", "Our tests had no ²H, and no ¹⁴N in a molecule. Where water or a CH₃, NH₃ or NH₄ group turns, a measured coupling is an average, and can be far smaller.", "The remaining notes are on the crystal's structure and ground state.", "In a crystal of molecules, the gap in r²SCAN+rVV10 was typically 35 to 45% narrower than by G₀W₀ in our tests."], "structure": {"cell": {"a": 5.532, "b": 6.179, "c": 14.046, "beta": 106.81}, "sites": [["C", "2a", 0, 0.012, 0], ["C", "2a", 0.0102, 0.1306, 0.2566], ["C", "2a", 0.0751, 0.3524, 0.9336], ["C", "2a", 0.103, 0.1764, 0.5665], ["C", "2a", 0.1683, 0.1729, 0.9917], ["C", "2a", 0.1969, 0.4551, 0.2122], ["C", "2a", 0.2184, 0.2636, 0.2661], ["C", "2a", 0.6673, 0.1874, 0.8938], ["C", "2a", 0.751, 0.3851, 0.1415], ["C", "2a", 0.7758, 0.1927, 0.1941], ["C", "2a", 0.8191, 0.3601, 0.8833], ["C", "2a", 0.9618, 0.4842, 0.6488], ["H", "2a", 0.0291, -0.0209, 0.2969], ["H", "2a", 0.1988, 0.4841, 0.9271], ["H", "2a", 0.3663, 0.1522, 0.0303], ["H", "2a", 0.3592, 0.4439, 0.7175], ["H", "2a", 0.4008, 0.2179, 0.3159], ["H", "2a", 0.4674, 0.1863, 0.8537], ["H", "2a", 0.5689, 0.4383, 0.0945], ["H", "2a", 0.6128, 0.089, 0.1858], ["H", "2a", 0.7399, 0.4967, 0.8362], ["H", "2a", 0.7434, 0.2482, 0.5588], ["O", "2a", 0.3318, 0.2122, 0.5951], ["N", "2a", 0.7531, 0.0172, 0.9523], ["N", "2a", 0.9246, 0.2965, 0.5907]], "relaxed_in": "r²SCAN+rVV10", "starting_structure": "a measured one from the Crystallography Open Database"}, "values": {"sites": {"C1": {"Vzz_1e21_V_per_m2": 2.43, "asymmetry": 0.56}, "C2": {"Vzz_1e21_V_per_m2": 2.75, "asymmetry": 0.13}, "C3": {"Vzz_1e21_V_per_m2": 3.73, "asymmetry": 0.07}, "C4": {"Vzz_1e21_V_per_m2": 3.18, "asymmetry": 0.59}, "C5": {"Vzz_1e21_V_per_m2": 3.39, "asymmetry": 0.08}, "C6": {"Vzz_1e21_V_per_m2": 2.52, "asymmetry": 0.34}, "C7": {"Vzz_1e21_V_per_m2": 3.06, "asymmetry": 0.11}, "C8": {"Vzz_1e21_V_per_m2": 2.94, "asymmetry": 0.61}, "C9": {"Vzz_1e21_V_per_m2": 2.36, "asymmetry": 0.29}, "C10": {"Vzz_1e21_V_per_m2": 3.15, "asymmetry": 0.05}, "C11": {"Vzz_1e21_V_per_m2": 3.23, "asymmetry": 0.06}, "C12": {"Vzz_1e21_V_per_m2": -3.08, "asymmetry": 0.11}, "H1": {"Vzz_1e21_V_per_m2": 2.9, "asymmetry": 0.06, "isotope": "2H", "quadrupole_coupling_size_MHz": 0.201, "highest_NQR_line_MHz": 0.154}, "H2": {"Vzz_1e21_V_per_m2": 2.84, "asymmetry": 0.04, "isotope": "2H", "quadrupole_coupling_size_MHz": 0.196, "highest_NQR_line_MHz": 0.149}, "H3": {"Vzz_1e21_V_per_m2": 2.88, "asymmetry": 0.04, "isotope": "2H", "quadrupole_coupling_size_MHz": 0.199, "highest_NQR_line_MHz": 0.151}, "H4": {"Vzz_1e21_V_per_m2": 2.91, "asymmetry": 0.06, "isotope": "2H", "quadrupole_coupling_size_MHz": 0.201, "highest_NQR_line_MHz": 0.153}, "H5": {"Vzz_1e21_V_per_m2": 2.8, "asymmetry": 0.06, "isotope": "2H", "quadrupole_coupling_size_MHz": 0.194, "highest_NQR_line_MHz": 0.148}, "H6": {"Vzz_1e21_V_per_m2": 2.8, "asymmetry": 0.07, "isotope": "2H", "quadrupole_coupling_size_MHz": 0.193, "highest_NQR_line_MHz": 0.149}, "H7": {"Vzz_1e21_V_per_m2": 2.85, "asymmetry": 0.09, "isotope": "2H", "quadrupole_coupling_size_MHz": 0.197, "highest_NQR_line_MHz": 0.152}, "H8": {"Vzz_1e21_V_per_m2": 2.8, "asymmetry": 0.07, "isotope": "2H", "quadrupole_coupling_size_MHz": 0.193, "highest_NQR_line_MHz": 0.148}, "H9": {"Vzz_1e21_V_per_m2": 2.86, "asymmetry": 0.06, "isotope": "2H", "quadrupole_coupling_size_MHz": 0.198, "highest_NQR_line_MHz": 0.151}, "H10": {"Vzz_1e21_V_per_m2": 3.3, "asymmetry": 0.18, "isotope": "2H", "quadrupole_coupling_size_MHz": 0.228, "highest_NQR_line_MHz": 0.182}, "O": {"Vzz_1e21_V_per_m2": -15.6, "asymmetry": 0.21, "isotope": "17O", "quadrupole_coupling_size_MHz": 9.64, "highest_NQR_line_MHz": 2.87}, "N1": {"Vzz_1e21_V_per_m2": -9.67, "asymmetry": 0.31, "Vzz_axis": "at 58° to its shortest bond (to C)", "isotope": "14N", "quadrupole_coupling_size_MHz": 4.78, "highest_NQR_line_MHz": 3.95}, "N2": {"Vzz_1e21_V_per_m2": -6.7, "asymmetry": 0.34, "Vzz_axis": "at 88° to the line to its nearest atom, an H", "isotope": "14N", "quadrupole_coupling_size_MHz": 3.31, "highest_NQR_line_MHz": 2.77}}}, "ground_state": {"method": "r²SCAN+rVV10", "program": "dft", "energy_above_hull_meV_per_atom": 187, "magnetic_order": "none"}, "notes_on_the_results": {"notes": ["By Löwdin's projections, N1's p orbital along the axis of Vzz holds 1.62 electrons, and the two across it 1.14 each on average; N2's p orbital along the axis of Vzz holds 1.57 electrons, and the two across it 1.25 each on average. These counts move charge from anions to cations, so they compare only between sites with like neighbours, and to about 0.03 electron. In our tests such counts followed large changes of a gradient, but not always those of about 10%.", "The remaining notes are on the crystal's structure and ground state.", "Its volume ends 8% smaller than in the measured structure from which it began. The calculation leaves out thermal and zero-point expansion."]}, "run_times": {"this_property": ["r²SCAN+rVV10 single point with electric field gradients (50 atoms, 80 k-points): 23 s on 16 vCPUs (AMD EPYC).", "r²SCAN+rVV10 single point (50 atoms, 80 k-points): 28 s on 16 vCPUs (AMD EPYC).", "Together these used 14 vCPU-minutes."]}}